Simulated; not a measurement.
{"formula": "InICl2", "space_group": "C2/m", "property": "Bader charges", "method": {"name": "r²SCAN+rVV10, with Bader's analysis of the density", "program": "our DFT code", "known_error": "In our tests on over 100 crystals, our DFT code's and VASP's mean charges of an element differed by 0.01 e in the median, and by about 0.3 e at most, in perchlorates, where our DFT code's match a calculation with all the electrons."}, "notes": ["A Bader charge is not an oxidation state: in a salt it's usually smaller, and in an alloy it also counts how the atoms share the space.", "Our own script averages the atoms' charges, and gives any maximum of the density on a bond between two like atoms of a non-metal or metalloid to those atoms.", "The values leave out spin–orbit coupling.", "The remaining notes are on the crystal's structure and ground state.", "The gap of a halide in r²SCAN+rVV10 is typically 25 to 35% too narrow, by our tests.", "With spin–orbit coupling a gap in r²SCAN+rVV10 is usually too narrow, so it needn't be nearer the real one than the gap without."], "structure": {"cell": {"a": 6.423, "b": 12.177, "c": 6.425, "beta": 101.76}, "sites": [["In", "4g", 0, 0.1666, 0], ["I", "4i", 0.2229, 0, 0.2738], ["Cl", "8j", 0.2199, 0.3148, 0.2285]], "relaxed_in": "r²SCAN+rVV10", "starting_structure": "a calculated one from the Open Quantum Materials Database"}, "values": {"mean_charges_e": {"In": 1.56, "I": -0.35, "Cl": -0.61}, "mean_basin_volumes_Å3": {"In": 14.9, "I": 45.4, "Cl": 31.1}}, "ground_state": {"method": "r²SCAN+rVV10", "program": "our DFT code", "energy_above_hull_meV_per_atom": 2, "magnetic_order": "none"}, "run_times": {"this_property": ["Our DFT code, r²SCAN+rVV10 single point with Bader charges (8 atoms, 162 k-points): 31 s on 4 vCPUs (Intel Xeon)."]}}